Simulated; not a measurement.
{"step": "Al(C2H5)3* → Al(C2H5)2* + C2H5*", "covered_by": "Al*, 24 in the cell, or 17.2 a nm²", "face": "Al₃Ta(110)", "about": "Part of a network of reactions for the thermal atomic layer deposition of Al3Ta on itself. The slab was cut from the crystal at rev-vdW-DF2's lattice (a = 3.846, c = 8.550 Å), and is 8.1 Å thick, with its lowest 57% of atoms held and Al outermost. In rev-vdW-DF2 it had the lowest surface energy of 23 endings of 9 low-index faces that aren't polar, each in its smallest cell, at chemical potentials midway between those of the film's equilibria with its two neighbouring solids. In rev-vdW-DF2's tests of this slab with Cl, CO and an adatom, a finer k-mesh than the energies' moved an energy of adsorption by up to 0.01 eV (0.7%), a wider cell (where the site was the same) by 0.01 eV (0.6%), and more held layers by 0.04 eV (2.3%), where the percentages are of those energies' mean size.", "method": "Plane-wave PAW DFT in our DFT code. rev-vdW-DF2 made the structures and vibrations, from starts that learned potentials proposed, and r²SCAN+rVV10, optB88-vdW and RPBE are single points on those structures. optB88-vdW is close kin to rev-vdW-DF2, so their agreement shows little. RPBE has no dispersion, so it binds large fragments too weakly, to the slab and to each other. A star marks what is adsorbed. Energies are electronic, with no zero-point energy unless they say so. PET-MAD ran with D3 dispersion. The slab is Al66Ta18, with its lowest 48 atoms held, in a cell of 1.40 nm² by 27.5 Å, with a dipole correction. Its k-mesh is 2×2 shifted for structures and 3×3 for energies, which are extrapolated from a Gaussian smearing of 0.2 eV. Each energy had a search for lower electronic states. rev-vdW-DF2's also tested for a magnet, and the other methods have spin only where it found one. In a bond or a structure the slab's atoms are marked (s) and the layer's (l), and z is from the slab's highest atom under the layer alone. Atoms count as bonded within 1.22 times the sum of their covalent radii plus 0.1 Å, and hollows of different stacking aren't told apart. Wavenumbers are with the slab held still, so by the reduced mass the stretch of a bond to one of its atoms is too low, by up to about half where that atom is much the lighter. The layer is held still too, so the stretch of a heavy atom's bond to one of its light atoms can be several times too low. The layer serves as the surface. Its atoms stay near their places in the lowest arrangement found in which all touch the slab, and none of the slab's moves by over about 1.8 Å. Each energy is taken against that layer alone. Whatever the equation names is added to the whole layer. Whether such a layer would form, or last at a process's temperature, isn't tested here. Each reactant and product is at its lowest found, in a cell of its own with the whole layer.", "the_layer_alone_in_rev-vdW-DF2": {"copies_by_their_bonds": {"Al to 1 Al": 12, "Al to 5 Al": 6, "Al to 4 Al and 1 Ta": 6}, "contacts_of_bonding_length_between_copies": {"Al–Al": 72}}, "search": "The learned potential PET-MAD began 18 scans and 40 guesses with the bonds half made, and refined the lowest. DFT tried 3 of its lowest paths, and a lower one may exist. Moves between sites are taken to be faster than the step.", "known_errors": ["Against 15 barriers of small molecules on Ru, Rh, Ir and NiAl, derived from measurements (three are those of functionals that match molecular beams, one of them RPBE), the mean absolute error was 0.41 eV (46% of the mean size) in rev-vdW-DF2, 0.50 (55%) in r²SCAN+rVV10, 0.35 (39%) in optB88-vdW and 0.16 (18%) in RPBE. On average rev-vdW-DF2 put the 7 from the gas 0.56 eV (77%) too low, the 5 splittings on the surface 0.29 eV (31%) too low and the 3 recombinations 0.28 eV (22%) too high. In rev-vdW-DF2, 29 differences between them of over 0.2 eV (0.87 on average) were 58% off, and 86% had the right sign. So rev-vdW-DF2 missed our pass mark (0.2 eV and 25%, with differences under 50% off and 85% right in sign). RPBE met it. Trends between faces are barely tested. No measured case had a halogen, a precursor or a large ligand, or was on Mo or a silicide.", "In all 26 whole reactions that were checked against tabulated enthalpies (of metal halides, carbonyls and RuO₄), all four methods put the way from the gaseous precursor to the film too far uphill, by a mean 1.6 to 1.9 eV a molecule (47% to 57% of the mean size). Their spread doesn't show this error, and how it's shared among the steps is unknown.", "That check is of clean faces. Among spectators only two values were checked, water's binding among O on Ru and CO's barrier to burning among O on Rh (with 0.44 of a layer, against the measured 0.5), and the mean absolute error was 0.18 eV (20% of the mean size) in rev-vdW-DF2, 0.33 (37%) in r²SCAN+rVV10, 0.18 (21%) in optB88-vdW and 0.27 (30%) in RPBE. These are too few for a pass.", "A lower arrangement may exist. A fragment that is no step's reactant has seldom had such a start.", "Of 161 random states and tops on covered faces, a search twice as long from another seed found one lower by over 0.1 eV for 29 (18%), by 1.12 eV at most, and only a higher one for 25. It found one for 1 of the 2 that had none.", "In 14 random cases with no spin in the narrower cells, VASP's r²SCAN+rVV10 gave the saddles' heights over their two ends within 0.008 eV of this program's on average (1.0% of their mean size), and 0.04 eV at worst."], "outcome": "The top is a saddle that was converged on DFT's forces, with a negative curvature along its mode. DFT relaxations from its two sides gave the structures before and after it. Those could stop at 0.05 eV/Å, so either may be a shelf and no true minimum.", "top_above_the_reactants_eV": {"covered": {"rev-vdW-DF2": 0.22, "r²SCAN+rVV10": 0.33, "optB88-vdW": 0.16, "RPBE": 0.22, "range": "0.17 eV, 73% of their mean size (0.17 eV without RPBE)"}, "clean": {"rev-vdW-DF2": 0.07, "r²SCAN+rVV10": 0.13, "optB88-vdW": 0.05, "RPBE": -0.05}}, "top_above_the_free_molecule_eV": {"covered": {"rev-vdW-DF2": -0.74, "r²SCAN+rVV10": -0.61, "optB88-vdW": -0.91, "RPBE": 0.43, "range": "1.34 eV, 199% of their mean size (0.30 eV without RPBE)", "signs": "differ, but only by RPBE's"}, "clean": {"rev-vdW-DF2": -1.34, "r²SCAN+rVV10": -1.48, "optB88-vdW": -1.34, "RPBE": -0.1}}, "rise_of_the_top_from_the_clean_face_eV": {"rev-vdW-DF2": 0.6, "r²SCAN+rVV10": 0.86, "optB88-vdW": 0.43, "RPBE": 0.52, "range": "0.43 eV, 71% of their mean size (0.43 eV without RPBE)", "signs": "agree"}, "rates": {"about": "By transition-state theory, at kT/h over the highest in free energy of the top and the two sides, with no tunnelling, diffusion or count of equivalent paths. Where two fragments meet, a constant is per site, and is to be multiplied by both coverages. The adsorbate's atoms vibrate harmonically on a rigid slab, with imaginary modes and those under 50 cm⁻¹ raised to that, which understates the entropy of what is loosely bound. They leave out the layer's own vibrations and the entropy of its arrangements. The products apart have no energy here, so no rise to them is counted.", "°C": [200, 300, 400], "forward": {"rev-vdW-DF2_zero_point_change_to_the_top_eV": 0.0, "rev-vdW-DF2_prefactor_over_the_top_at_300_°C_per_s": "2.0e+12", "log10_rate_constant_per_s": {"rev-vdW-DF2": [10.0, 10.4, 10.7], "r²SCAN+rVV10": [8.8, 9.4, 9.8], "optB88-vdW": [10.6, 10.9, 11.1], "RPBE": [10.0, 10.4, 10.7], "range": [1.8, 1.5, 1.3], "range_without_RPBE": [1.8, 1.5, 1.3]}}, "from_the_gas": {"about": "Of an ideal gas that is trapped at every collision, and then either leaves or takes this step, on 15 sites a nm².", "collisions_per_site_and_s_at_10_Pa": [7600.0, 6900.0, 6300.0], "log10_chance_per_collision": {"rev-vdW-DF2": [0.0, -0.1, -0.4], "r²SCAN+rVV10": [-0.1, -0.6, -1.2], "optB88-vdW": [0.0, 0.0, 0.0], "RPBE": [-10.6, -9.6, -8.9], "range": [10.6, 9.6, 8.9], "range_without_RPBE": [0.1, 0.6, 1.2]}}}, "in_rev-vdW-DF2": {"apart": {"Al(C2H5)3*": "Al to 2 Al"}, "along_the_path": {"before": {"eV_against_the_top_on_the_structures_mesh": -0.16, "parting_Al1–C9_Å": 2.21, "bonded": "Al to 2 Al; C to 1 Al"}, "top": {"eV_against_the_top_on_the_structures_mesh": 0.0, "parting_Al1–C9_Å": 3.12, "bonded": "Al to 1 Al; C to 1 Al"}, "after": {"eV_against_the_top_on_the_structures_mesh": -0.11, "parting_Al1–C9_Å": 4.11, "bonded": "Al to 2 Al; C to 1 Al"}}, "at_the_top": {"bonds_to_the_slab_Å": {"Al1–Al(l)": [2.58], "C9–Al(l)": [2.03]}, "own_bonds_Å": {"Al1–C2": 1.99, "C2–C5": 1.54, "C9–C12": 1.53, "Al1–C16": 1.98, "C16–C19": 1.53}, "bader_charge_e": "not given, as its basins were doubtful", "work_function_eV": {"the_layer_alone": 4.35, "with_it": 4.15}, "wavenumbers_cm-1": "35i 44 57 68 74 77 83 88 110 113 130 172 201 206 215 221 237 292 421 518 547 561 581 624 868 889 895 924 926 931 974 978 1007 1152 1158 1160 1189 1203 1211 1352 1358 1360 1378 1383 1387 1428 1433 1435 1442 1446 1448 2868 2884 2891 2894 2900 2907 2916 2921 2926 2954 2958 2961 2962 2971 2987", "structure_Å": "Al1 0.00 0.00 5.17; C2 -0.66 -1.74 5.87; H3 -0.12 -1.91 6.82; H4 -0.35 -2.57 5.20; C5 -2.17 -1.79 6.11; H6 -2.48 -2.75 6.56; H7 -2.52 -0.99 6.77; H8 -2.74 -1.69 5.16; C9 3.01 -0.84 5.25; H10 2.06 -1.13 5.75; H11 3.52 -1.81 5.11; C12 3.83 0.06 6.18; H13 3.36 1.04 6.34; H14 3.99 -0.40 7.17; H15 4.83 0.26 5.75; C16 0.33 1.46 6.46; H17 1.01 1.04 7.22; H18 -0.63 1.61 6.99; C19 0.85 2.80 5.94; H20 0.14 3.26 5.24; H21 1.03 3.53 6.74; H22 1.80 2.69 5.39; Al(l) 0.08 0.47 2.63; Al(l) 2.78 -0.14 3.36"}}, "notes": ["On the clean face, the Al–C distance is already 2.75 Å in the minimum before the saddle, which is past what counts as a bond. ", "Where a top lies below the reactants or the products, the barrier is only the rise to the higher of those.", "In RPBE the reactant lies above the free molecule at this structure, so barriers and rates from that state mean little there."], "doubts": ["Some of these results are doubtful; see the notes after them."], "notes_on_the_results": {"doubts": ["In rev-vdW-DF2 1 of 5 starts of Al(C2H5)3* on the clean face didn't stay as they were. The lowest of those became Al(C2H5)2* + C2H5*, 0.01 eV above the given state, which may be short-lived.", "On PET-MAD 37 of 112 starts of Al(C2H5)3* on the clean face broke up, so it may split as it lands. Its state is only the lowest that stayed whole.", "The top moves an atom of the slab or the layer by 0.85 Å, so it doesn't simply lie on the face as that was cut."]}, "run_times": ["a search for a fragment's layers with the learned potential PET-MAD (114 atoms): 2,377 s on 16 vCPUs (AMD EPYC).", "anneals by molecular dynamics, and relaxations with a learned potential, and not DFT (108 atoms): 143 s on one shared H100.", "relaxations with a learned potential, and not DFT (108 atoms): 1 s on one shared H100.", "rev-vdW-DF2 relaxation of a slab in our DFT code, 2 runs (108 atoms): 69 to 72 s each on 16 vCPUs (AMD EPYC).", "rev-vdW-DF2 single point on a slab in our DFT code, with a search for lower electronic states, 4 runs (108 to 130 atoms): 64 to 701 s each on 16 vCPUs (AMD EPYC, Intel Xeon).", "a search for a fragment's poses with the learned potential PET-MAD (130 atoms): 1,701 s on 16 vCPUs (AMD EPYC).", "a search for a step's saddles with the learned potential PET-MAD (130 atoms): 1,719 s on 16 vCPUs (AMD EPYC).", "rev-vdW-DF2 search for a saddle and its ends in our DFT code, with the learned potential PET-MAD choosing the steps (130 atoms): 2,685 s on 16 vCPUs (Intel Xeon).", "r²SCAN+rVV10 single point on a slab in our DFT code, with a search for lower electronic states, 2 runs (108 to 130 atoms): 146 to 512 s each on 16 vCPUs (AMD EPYC, Intel Xeon).", "optB88-vdW single point on a slab in our DFT code, with a search for lower electronic states, 2 runs (108 to 130 atoms): 74 to 98 s each on 16 vCPUs (Intel Xeon).", "RPBE single point on a slab in our DFT code, with a search for lower electronic states, 2 runs (108 to 130 atoms): 76 to 95 s each on 16 vCPUs (Intel Xeon).", "rev-vdW-DF2 force constants of an adsorbate by finite differences in our DFT code, 4 runs (130 atoms): 575 to 1,861 s each on 16 vCPUs (AMD EPYC, Intel Xeon)."]}